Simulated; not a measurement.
{"formula": "Ti2NbBi", "space_group": "P4/mmm", "property": "orbital make-up of the electronic states", "method": {"name": "r²SCAN, with Löwdin's projections of the states", "program": "our DFT code", "known_error": "In our tests on 61 crystals, our DFT code and VASP agreed within 0.05 eV on a centre and 1 point on a share nine times in ten, but another choice of orbitals often changes a share by 10 to 60% of itself, and typically moves a centre by 0.1 eV, or by 0.3 for an early metal's d and 0.7 for a metal's p."}, "notes": ["Our DFT code projects the states on free atoms' orbitals, made orthogonal by Löwdin's method, and our own script averages over energy, so counts and shares are approximate.", "A shell's centre is the mean energy of the middle 80% of its filled states, over all its element's atoms, and its marks are the means around their 10% and 90% points. Its count includes its share of the bonds, so a formally empty shell has one too.", "Energies are from the Fermi level, and states are counted down to −17 eV. A shell may have gaps between its marks, so its centre is a mean and needn't be a level. Weight in a distant band can pull a mark far out, and the centre too.", "Densities of states are of both spins, and are converged to about 5%, except beside narrow peaks and in dips. Those at the Fermi level are averaged over about 0.1 eV, so beside a steep edge they take in its tail.", "The rest of the states lies in shells that aren't named, such as most elements' outer s, or in no orbital, as between the atoms. Most metals' empty p shells aren't projected on, so their neighbours' counts and shares take in part of that weight.", "These states are calculated without spin–orbit coupling, which would split Bi 6p."], "caution": "The crystal's structure or ground state is in some doubt; see the notes after the results.", "values": {"filled_shells": {"Ti 3d": {"electrons_per_atom": 2.9, "centre_eV": -1.47, "lower_mark_eV": -4.1, "upper_mark_eV": -0.3}, "Nb 4d": {"electrons_per_atom": 4.5, "centre_eV": -1.6, "lower_mark_eV": -4.1, "upper_mark_eV": -0.6}, "Bi 6s": {"electrons_per_atom": 1.5, "centre_eV": -12.22, "lower_mark_eV": -12.8, "upper_mark_eV": -10.1}, "Bi 6p": {"electrons_per_atom": 3.6, "centre_eV": -4.13, "lower_mark_eV": -5.6, "upper_mark_eV": -1.9}}, "states_at_the_fermi_level_per_eV_per_atom": 0.7, "mean_states_per_eV_per_atom_in_ranges_from_the_fermi_level": {"−1.5 to 0 eV": 1.16, "−0.3 to 0 eV": 0.68, "0 to 0.3 eV": 0.95, "0 to 1.5 eV": 0.97}, "shares_at_the_fermi_level_percent": {"Ti 3d": 67, "Nb 4d": 15, "Bi 6p": 6, "Bi 6s": 1, "the rest": 11}, "states_at_the_fermi_level_per_eV_per_atom_of_its_element": {"Ti 3d": 0.94, "Nb 4d": 0.42, "Bi 6s": 0.022, "Bi 6p": 0.16}}, "structure": {"cell": {"a": 4.462, "c": 3.743}, "sites": [["Ti", "2e", 0, 0.5, 0.5], ["Nb", "1a", 0, 0, 0], ["Bi", "1c", 0.5, 0.5, 0]], "relaxed_in": "r²SCAN", "starting_structure": "a calculated one from the Alexandria database"}, "ground_state": {"method": "r²SCAN", "program": "our DFT code", "energy_above_hull_meV_per_atom": 55, "magnetic_order": "none"}, "notes_on_the_results": {"notes": ["Within 1.5 eV of the Fermi level the density of states, per eV and atom and averaged over about 0.1 eV, is highest (1.70) at +1.40 eV. Within 1.5 eV of the Fermi level it is lowest (0.38) at +0.65 eV.", "The remaining notes are on the crystal's structure and ground state.", "Another structure of this formula, one from OQMD in space group P4/mmm too but with its atoms arranged differently, lies 36 meV per atom below the crystal."]}, "run_times": {"this_property": ["Our DFT code, r²SCAN single point with density of states (4 atoms, 640 k-points, 4,050-point k-mesh for the density of states): 36 s on 4 vCPUs (Intel Xeon)."]}}